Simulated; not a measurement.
{"formula": "AuTaTe5", "space_group": "Cmcm", "property": "surface energy and work function", "of": {"face": "(0 1 0)", "termination": "Te, with 4 Te at 0.71 Å beneath it as cut"}, "method": {"name": "r²SCAN+rVV10 on a slab", "program": "dft", "known_error": "In our r²SCAN tests, work functions were 0.2 eV too low on average and up to 0.7 (37 faces of 16 crystals), and five elements' mean surface energies within 21% of measurement; compounds' are untested."}, "notes": ["The surface stress is rough: in our test on one face of a metal, it went from 0.8 to 1.9 N/m with the mesh and the thickness.", "Layers, chains or molecules can stay where the learned potential left them, with forces under the limit, so the outer atoms' moves are unsure.", "The cut breaks no bond between nearest neighbours.", "The slab is bare and stoichiometric. A learned potential (PET-OMat) chose its cut and starting positions, from which r²SCAN+rVV10 relaxed it. A reconstruction may have been missed, and no other thickness was tried.", "The values leave out spin–orbit coupling."], "values": {"surface_energy_J_per_m2": 0.16, "cleavage_energy_meV_per_A2": 20.4, "work_function_eV": 4.59, "tensile_surface_stress_averaged_over_directions_N_per_m": 0.0, "outer_atoms_move_out_from_slab_middle_A": {"Te": 0.0}}, "structure": {"cell": {"a": 3.803, "b": 13.762, "c": 15.798}, "sites": [["Au", "4a", 0, 0, 0], ["Ta", "4c", 0, 0.5025, 0.25], ["Te", "4c", 0, 0.1578, 0.25], ["Te", "8f", 0, 0.1071, 0.6544], ["Te", "8f", 0, 0.395, 0.5875]], "relaxed_in": "r²SCAN+rVV10", "starting_structure": "a guess, made by putting other elements into another crystal's structure, and relaxing or resizing it with learned potentials", "slab": {"atoms": 28, "thickness_A": 13.8, "surface_cell": {"a": 3.8, "b": 15.8, "gamma": 90.0}}}, "ground_state": {"method": "r²SCAN+rVV10", "program": "dft", "energy_above_hull_meV_per_atom": 0, "magnetic_order": "none"}, "run_times": {"this_property": ["The learned potential PET-OMat, first guess at the structure, which DFT may not use (14 atoms): 11 s on 4 vCPUs (AMD EPYC).", "The learned potential PET-OMat, screening and relaxations of candidate slabs, 3 runs (at most 112 atoms): from 2.2 min (1 face) to 8.3 min (15 faces) on 16 vCPUs (AMD EPYC), summing to 14 min.", "r²SCAN+rVV10 relaxation in a fixed cell, 5 runs (cell with vacuum): from 27 s (28 atoms, 30 k-points, 4 steps) to 10 min (56 atoms, 20 k-points, 12 steps) on 16 vCPUs, summing to 30 min.", "r²SCAN+rVV10 single point, 9 runs: from 34 s (28 atoms, 60 k-points, cell with vacuum) to 5.3 min (56 atoms, 30 k-points, cell with vacuum) on 16 vCPUs, summing to 21 min.", "Together these used 17 vCPU-hours.", "These runs were for 5 cuts of its faces together."]}}